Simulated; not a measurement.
{"formula": "Np2O2Cl5", "space_group": "C2/m", "property": "plasma frequency and Fermi velocity", "method": {"name": "r²SCAN+U (U = 1 eV on Np)", "program": "The DFT code and BoltzTraP2 26.3.1", "known_error": "In our tests on 28 metals, its plasma frequencies missed the measured ones by 13% in the median and were mostly too high, most of all in the magnets Fe and FeSn, at 1.7 and 2.6 times the measured."}, "notes": ["BoltzTraP2 interpolated the bands from 683 irreducible k-points. The sums over the Fermi surface are at 300 K, without spin–orbit coupling. The plasma frequency is Drude's, unscreened. All electrons are taken to have one mean free path λ, which isn't calculated. Correlations that make electrons heavier are left out.", "In reality an actinide's 5f bands are much changed by spin–orbit coupling and by correlation, which are left out, so these figures are only a rough guide wherever those bands reach the Fermi level.", "These figures depend on the U, and this method can leave a real Mott insulator metallic.", "These are the figures of the magnetic order that is given, and can change much with that order.", "The remaining notes are on the crystal's structure and ground state.", "The ground state's moments on neptunium are the spins alone, without the orbital moments that spin–orbit coupling brings. The real moments on neptunium, and their order, may be quite different, or they may vanish.", "An order of f orbitals can distort a crystal far more here than it really does.", "r²SCAN+U can choose the wrong magnetic order, or give one to a crystal that really has none."], "caution": "Some of these results are doubtful; see the notes after them.", "values": {"plasma_frequency_eV": 1.36, "rms_fermi_velocity_1e5_m_per_s": 4.25, "resistivity_times_mean_free_path_1e-16_ohm_m2": 113, "lowest_plasma_frequency_eV": 0.12, "highest_plasma_frequency_eV": 2.35, "resistivity_times_mean_free_path_along_best_axis_1e-16_ohm_m2": 37.9, "resistivity_times_mean_free_path_along_worst_axis_1e-16_ohm_m2": null, "spin_polarisation_of_current_percent": 100}, "structure": {"cell": {"a": 13.839, "b": 8.465, "c": 4.086, "beta": 93.12}, "sites": [["Np", "4i", 0.1997, 0, 0.0156], ["O", "4i", 0.2004, 0, 0.5131], ["Cl", "2a", 0, 0, 0], ["Cl", "8j", 0.14, 0.3097, 0.9557]], "relaxed_in": "r²SCAN+U (U = 1 eV on Np)", "starting_structure": "a calculated one, made by putting other elements into a structure from the Materials Project or the Crystallography Open Database and relaxing it with the learned potential PET-OMat"}, "ground_state": {"method": "r²SCAN+U", "program": "dft", "energy_above_hull_meV_per_atom": 17, "magnetic_order": "ferromagnetic", "kind_of_order_is_decided_in_this_method": false}, "notes_on_the_results": {"notes": ["The plasma frequency is 2.35 eV along c, 0.18 normal to the bc plane and 0.12 along b, with a root mean square of 1.36.", "The resistivity times λ is 37.9 × 10⁻¹⁶ Ω m² along c, 6400 normal to the bc plane and 15000 along b, with a harmonic mean of 113. A product of over 999 isn't given as a value, since it is only rough, and the k-mesh's noise can make it far too low.", "The mean plasma frequency is 1.36 eV for the majority spin and 0.00 eV for the minority spin, which add in squares. In these sums the two spins have 0.10 and 0.00 states per eV and atom. With one relaxation time, the current's spin polarisation is 100%, in favour of the majority spin.", "A plasma frequency under 0.2 eV may be mostly the k-mesh's noise.", "Its free electrons move almost only along one direction. Such a metal often opens a gap by a Peierls distortion, which needs a larger cell or less symmetry than the relaxation allows.", "The remaining notes are on the crystal's structure and ground state.", "The crystal's relaxation began in space group Cmmm with 9 atoms in the primitive cell, and didn't keep that symmetry.", "The magnetic order is undecided, since the lowest states are too close to rank with confidence.", "The crystal comes out as a metal with its U, which suits insulators: a U favours moments, and an order of charges or orbitals that would open a gap can be missed."]}, "run_times": {"this_property": ["r²SCAN+U single point with band energies, 5 runs (9 atoms, 360 k-points, spin-polarised): from 58 s (bands at 320 k-points) to 3.0 min (bands at 683 k-points) on 16 vCPUs, summing to 10 min.", "BoltzTraP2, band interpolation and Boltzmann transport, 3 runs (9 atoms, 2 bands): from 2 s (102 irreducible k-points) to 3 s (683 irreducible k-points) on 4 vCPUs, summing to 8 s.", "Together these used 2.7 vCPU-hours."]}}